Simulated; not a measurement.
{"material": "amorphous SiO₂/largely crystalline HfO₂ with an oxide layer of 75% V and 25% Mg", "family": "dipole layers between amorphous silica and largely crystalline hafnia", "design": {"dopant": "Mg", "codopant": "V", "share": 75}, "added_cations_1e14_per_cm2": {"Mg": 1.81, "V": 5.44}, "method": "Learned potentials made this structure. NEP89 quenched the two films, and PET-MAD relaxed them, and then, with every mass set to 25 u, melted the middle of the stack at 5000 K, held it at 3200 K for 4.5 ps, cooled it to 1400 K in 9 ps and then to 100 K, and relaxed it. r²SCAN at 500 eV (PAW, Γ point, dipole correction) then relaxed it for up to 12 steps, towards 0.12 eV/Å. Atoms tagged 0 stayed where the potentials put them, and those tagged 2 moved as one body. The undoped stacks' and crystalline oxides' values were calculated beforehand in the DFT code, with the same PAW files. A threshold shift is the vacuum step of a blank, which is the same stack with a layer of HfO₂, less this stack's.", "check_against_measurements": "This method missed its check: for six elements, differences between mean shifts were 0.32 V off, where 0.25 was allowed and predicting no change gives 0.44. That supports a large change's direction, and not its size. The other quantities are unchecked. No measured shift was compared for V.", "limits": "There is no silicon channel, gate metal or fixed charge, and the layer was put at the interface by hand. The potentials have no explicit long-range electrostatics. PET-MAD's energies favour large dipoles more than r²SCAN's do, so it probably exaggerates differences between layers. The slab's free faces can set its gap. The melt's height is fixed by an assumed volume for each oxide, which the added thickness mostly repeats.", "note": "This is one small glass. Its step scatters from glass to glass by 0.6 to 1.2 V, depending on the layer, so only the mean of many is a prediction. A state's shares are as the DFT code divides it among the atoms, and another division would give other shares.", "zero_of_the_shifts": "The blank only adds HfO₂ to HfO₂, which should shift nothing, yet its vacuum step lies 0.26 ± 0.05 V from that of the stack with no layer, for an unknown cause. So the zero of these shifts is unsure by about that much, and those from the blank were mostly more negative than the measured ones. This layer's mean shift is negative from the blank and positive from the stack with no layer, so the calculation doesn't show which way it moves a threshold.", "threshold_shift_of_all_cells_V": {"mean": -0.154, "standard_error": 0.07, "cells": 122, "mean_from_the_stack_with_no_layer": 0.121}, "r2SCAN": {"vacuum_step_hafnia_less_silica_eV": -0.629, "slab_gap_eV": 1.776, "highest_filled_state_shares": {"Si": 0.0, "O": 0.96, "Hf": 0.04, "Mg": 0.0, "V": 0.0}, "lowest_empty_state_shares": {"Si": 0.0, "O": 0.22, "Hf": 0.02, "Mg": 0.0, "V": 0.76}, "threshold_shift_V": -1.303, "largest_force_left_eV_per_angstrom": 0.098, "dopants": {"Mg": {"effective_coordination_number": 3.8, "oxygen_bond_angstrom": 1.939, "share_of_its_oxygens_on_Si": 0.5, "share_of_its_oxygens_on_Hf": 0.12}, "V": {"effective_coordination_number": 3.95, "oxygen_bond_angstrom": 1.73, "share_of_its_oxygens_on_Si": 0.18, "share_of_its_oxygens_on_Hf": 0.59}}, "Si_O_Si_bridges": 44, "oxygens_on_one_Si": 8, "O_O_bonds": 0}, "structure_from_the_learned_potentials": {"cell_angstrom": [10.5, 10.5, 30.0], "elements": "Si O O O O Si Si O O O Si O Si O O Si Si O Si Si O O O O O O O Si O O Si O O O O O O O Si O Si Si O O Si O Si O O O O Si O O O O Si O O O Si O O Si O O Si O O Si Si Si O Hf Hf O O O O O O O O Hf O Hf O O O O O Hf O Hf O Hf O O O O O Hf Hf O O Hf Hf O O O O O Hf Hf O O O O Hf Hf O O O O Hf Hf O O O O Hf Hf O O Hf Hf O Hf Hf O O O Hf O Mg O O V V O O O V O O O V Mg O O O V O O O O O O V", "tags": "0000010110110111001010101011001011000011011001010110110111100001101001002212221211111122212121211221211122121112221111221221121112222221122122111111111111111111111111111", "positions_angstrom": [[2.89, 8.423, 6.039], [7.888, 6.806, 6.387], [8.286, 2.009, 7.366], [9.665, 8.575, 5.891], [4.387, 8.602, 5.464], [9.145, 2.349, 12.784], [6.776, 9.222, 8.921], [4.16, 3.261, 10.062], [8.668, 3.77, 16.056], [8.072, 8.752, 8.057], [9.89, 8.76, 11.205], [9.575, 7.693, 10.052], [1.938, 3.24, 7.106], [6.257, 2.068, 10.829], [5.064, 10.179, 14.918], [9.32, 6.085, 10.088], [1.843, 8.073, 8.58], [3.144, 2.26, 6.627], [5.486, 5.786, 14.388], [1.388, 6.0, 6.581], [5.087, 2.019, 13.195], [4.971, 0.527, 5.874], [0.41, 8.168, 12.313], [1.742, 9.541, 5.682], [0.096, 5.394, 10.789], [8.966, 5.626, 8.576], [8.059, 5.817, 11.11], [7.913, 5.344, 12.642], [0.643, 9.047, 8.039], [0.4, 2.81, 6.802], [0.331, 1.168, 10.38], [2.182, 4.626, 6.343], [6.356, 8.292, 10.242], [8.658, 3.903, 12.853], [7.006, 9.18, 5.629], [5.868, 2.868, 6.318], [1.496, 6.551, 8.113], [10.315, 5.756, 6.284], [2.037, 8.009, 11.759], [7.412, 10.367, 9.933], [8.16, 8.385, 6.462], [6.257, 1.377, 12.29], [7.783, 1.481, 12.881], [10.125, 0.452, 6.411], [8.85, 5.644, 6.952], [1.912, 1.552, 10.403], [0.329, 9.528, 6.501], [1.954, 8.204, 10.138], [4.987, 1.571, 8.378], [9.99, 2.08, 11.447], [2.289, 6.428, 11.99], [9.874, 1.693, 7.383], [10.478, 10.158, 10.771], [6.047, 10.236, 12.204], [2.157, 7.042, 5.604], [8.921, 0.776, 19.99], [7.041, 9.417, 11.238], [2.12, 3.913, 11.358], [8.427, 8.936, 12.028], [5.635, 9.435, 7.794], [4.702, 1.822, 6.785], [6.578, 3.609, 8.68], [3.113, 8.473, 7.656], [1.291, 5.162, 11.905], [9.397, 1.036, 16.555], [1.97, 3.516, 8.691], [2.564, 3.036, 10.116], [10.328, 1.296, 8.868], [8.047, 4.34, 6.488], [5.529, 2.636, 9.501], [7.188, 3.207, 7.21], [5.518, 9.542, 6.18], [3.437, 2.135, 22.708], [10.436, 0.665, 24.102], [1.602, 9.362, 18.883], [6.932, 2.134, 22.713], [5.181, 4.622, 24.478], [5.187, 7.063, 24.529], [8.396, 8.274, 20.933], [5.188, 9.872, 24.475], [6.921, 0.245, 16.918], [6.726, 5.663, 18.441], [6.954, 8.028, 18.884], [5.165, 9.283, 18.858], [1.64, 3.221, 20.953], [0.034, 5.054, 20.298], [10.433, 4.663, 22.521], [10.431, 7.386, 22.716], [10.442, 9.914, 22.517], [8.703, 3.004, 20.992], [1.689, 9.869, 24.472], [3.378, 7.195, 20.504], [3.434, 4.663, 22.523], [3.564, 4.058, 20.323], [10.434, 2.137, 22.715], [7.018, 1.961, 20.369], [3.433, 8.157, 18.793], [3.434, 7.384, 22.719], [8.682, 4.622, 24.477], [6.38, 5.928, 15.781], [6.939, 7.382, 22.71], [2.673, 1.669, 17.634], [6.967, 6.626, 20.474], [1.777, 8.527, 20.74], [1.688, 1.81, 24.525], [3.437, 0.664, 24.1], [7.743, 2.246, 16.869], [8.68, 7.067, 24.536], [1.427, 8.042, 17.194], [7.119, 2.741, 18.601], [10.13, 9.048, 18.601], [3.44, 9.909, 22.518], [6.935, 5.916, 24.105], [8.683, 3.252, 23.004], [5.246, 2.965, 20.866], [4.837, 5.719, 20.339], [8.793, 6.165, 13.761], [0.039, 6.351, 18.667], [6.933, 0.667, 24.104], [8.684, 8.502, 23.001], [6.479, 0.091, 19.684], [1.682, 4.619, 24.477], [8.688, 9.875, 24.469], [5.17, 8.3, 20.784], [9.876, 4.618, 14.756], [1.684, 8.5, 23.001], [4.487, 4.469, 14.657], [3.781, 0.155, 18.308], [4.88, 7.156, 14.013], [5.182, 1.815, 24.531], [5.184, 3.254, 23.003], [5.187, 8.5, 23.002], [1.678, 7.061, 24.531], [6.935, 9.912, 22.52], [10.43, 5.915, 24.107], [8.403, 9.457, 19.434], [6.409, 5.212, 13.142], [1.685, 3.252, 23.001], [3.432, 5.914, 24.108], [5.647, 8.302, 16.936], [8.682, 1.815, 24.53], [6.936, 4.66, 22.522], [0.006, 1.991, 20.334], [3.336, 3.228, 18.578], [4.15, 8.861, 13.764], [3.686, 2.035, 15.806], [6.27, 2.626, 15.546], [6.309, 9.567, 15.814], [6.898, 6.772, 17.241], [3.039, 9.065, 12.284], [8.548, 7.1, 16.972], [0.765, 4.786, 13.358], [0.251, 1.319, 15.613], [1.451, 0.06, 16.762], [8.66, 5.723, 20.462], [7.474, 8.946, 14.805], [4.801, 2.757, 14.803], [9.002, 8.123, 13.971], [0.292, 5.724, 16.144], [10.275, 8.21, 15.406], [1.346, 0.891, 19.231], [10.452, 7.037, 17.167], [10.382, 3.506, 19.115], [2.097, 5.649, 20.249], [10.026, 2.358, 14.164], [2.507, 8.504, 14.848], [0.677, 0.019, 14.47], [1.159, 2.552, 16.301], [1.227, 9.147, 15.561]]}, "structure_after_r2SCAN": {"cell_angstrom": [10.5, 10.5, 30.0], "elements": "Si O O O O Si Si O O O Si O Si O O Si Si O Si Si O O O O O O O Si O O Si O O O O O O O Si O Si Si O O Si O Si O O O O Si O O O O Si O O O Si O O Si O O Si O O Si Si Si O Hf Hf O O O O O O O O Hf O Hf O O O O O Hf O Hf O Hf O O O O O Hf Hf O O Hf Hf O O O O O Hf Hf O O O O Hf Hf O O O O Hf Hf O O O O Hf Hf O O Hf Hf O Hf Hf O O O Hf O Mg O O V V O O O V O O O V Mg O O O V O O O O O O V", "tags": "0000010110110111001010101011001011000011011001010110110111100001101001002212221211111122212121211221211122121112221111221221121112222221122122111111111111111111111111111", "positions_angstrom": [[2.89, 8.423, 6.039], [7.888, 6.806, 6.387], [8.286, 2.009, 7.366], [9.665, 8.575, 5.891], [4.387, 8.602, 5.464], [9.14, 2.449, 12.786], [6.776, 9.222, 8.921], [4.162, 3.256, 10.064], [8.624, 3.949, 15.978], [8.072, 8.752, 8.057], [9.871, 8.809, 11.192], [9.562, 7.75, 10.031], [1.938, 3.24, 7.106], [6.285, 2.108, 10.821], [4.998, 10.349, 14.822], [9.325, 6.138, 10.076], [1.843, 8.073, 8.58], [3.144, 2.26, 6.627], [5.465, 5.977, 14.314], [1.388, 6.0, 6.581], [5.106, 2.171, 13.184], [4.971, 0.527, 5.874], [0.389, 8.212, 12.296], [1.742, 9.541, 5.682], [0.117, 5.477, 10.777], [8.966, 5.626, 8.576], [8.065, 5.891, 11.095], [7.924, 5.437, 12.634], [0.643, 9.047, 8.039], [0.4, 2.81, 6.802], [0.31, 1.217, 10.392], [2.182, 4.626, 6.343], [6.34, 8.339, 10.263], [8.657, 3.997, 12.811], [7.006, 9.18, 5.629], [5.868, 2.868, 6.318], [1.496, 6.551, 8.113], [10.315, 5.756, 6.284], [2.016, 8.089, 11.753], [7.401, 10.403, 9.899], [8.16, 8.385, 6.462], [6.263, 1.473, 12.305], [7.777, 1.577, 12.919], [10.125, 0.452, 6.411], [8.85, 5.644, 6.952], [1.887, 1.611, 10.449], [0.329, 9.528, 6.501], [1.931, 8.215, 10.13], [4.987, 1.571, 8.378], [9.952, 2.14, 11.432], [2.308, 6.521, 12.015], [9.874, 1.693, 7.383], [10.474, 10.207, 10.787], [6.044, 10.334, 12.192], [2.157, 7.042, 5.604], [8.904, 0.962, 20.006], [7.022, 9.492, 11.228], [2.153, 4.016, 11.328], [8.408, 9.004, 12.009], [5.635, 9.435, 7.794], [4.702, 1.822, 6.785], [6.578, 3.609, 8.68], [3.113, 8.473, 7.656], [1.315, 5.251, 11.89], [9.359, 1.24, 16.543], [1.97, 3.516, 8.691], [2.561, 3.074, 10.126], [10.328, 1.296, 8.868], [8.047, 4.34, 6.488], [5.53, 2.642, 9.498], [7.188, 3.207, 7.21], [5.518, 9.542, 6.18], [3.427, 2.371, 22.647], [10.426, 0.9, 24.04], [1.599, 9.558, 18.825], [6.922, 2.37, 22.652], [5.171, 4.858, 24.417], [5.177, 7.299, 24.468], [8.388, 8.495, 20.868], [5.178, 10.107, 24.414], [6.844, 0.511, 16.765], [6.642, 5.888, 18.383], [6.941, 8.244, 18.807], [5.138, 9.49, 18.803], [1.639, 3.415, 20.89], [-0.005, 5.258, 20.234], [10.423, 4.898, 22.46], [10.421, 7.622, 22.655], [10.432, 10.149, 22.456], [8.708, 3.239, 20.923], [1.679, 10.104, 24.411], [3.354, 7.398, 20.461], [3.424, 4.899, 22.462], [3.554, 4.264, 20.271], [10.424, 2.373, 22.654], [7.021, 2.162, 20.338], [3.413, 8.35, 18.74], [3.425, 7.619, 22.658], [8.672, 4.858, 24.416], [6.318, 6.144, 15.727], [6.929, 7.618, 22.649], [2.627, 1.898, 17.6], [6.931, 6.843, 20.427], [1.758, 8.747, 20.676], [1.679, 2.046, 24.464], [3.427, 0.9, 24.039], [7.683, 2.461, 16.824], [8.67, 7.302, 24.475], [1.417, 8.254, 17.132], [7.13, 2.947, 18.57], [10.114, 9.259, 18.516], [3.431, 10.144, 22.457], [6.925, 6.152, 24.044], [8.673, 3.488, 22.942], [5.237, 3.176, 20.802], [4.824, 5.933, 20.31], [8.809, 6.27, 13.74], [0.052, 6.585, 18.647], [6.924, 0.902, 24.043], [8.674, 8.738, 22.94], [6.465, 0.318, 19.566], [1.672, 4.854, 24.416], [8.678, 10.111, 24.408], [5.158, 8.53, 20.715], [9.919, 4.742, 14.758], [1.674, 8.735, 22.94], [4.401, 4.709, 14.565], [3.716, 0.346, 18.231], [4.928, 7.357, 13.854], [5.172, 2.051, 24.47], [5.174, 3.49, 22.942], [5.178, 8.736, 22.941], [1.668, 7.297, 24.47], [6.925, 10.148, 22.459], [10.42, 6.15, 24.046], [8.387, 9.666, 19.379], [6.419, 5.326, 13.133], [1.675, 3.488, 22.94], [3.422, 6.15, 24.047], [5.63, 8.524, 16.866], [8.672, 2.051, 24.469], [6.926, 4.896, 22.461], [-0.003, 2.2, 20.292], [3.325, 3.439, 18.518], [4.102, 9.023, 13.689], [3.634, 2.254, 15.733], [6.185, 2.937, 15.536], [6.258, 9.774, 15.721], [6.866, 6.983, 17.186], [2.975, 9.213, 12.223], [8.532, 7.26, 16.944], [0.78, 4.861, 13.334], [0.241, 1.457, 15.628], [1.411, 0.265, 16.66], [8.619, 5.944, 20.378], [7.444, 9.145, 14.739], [4.742, 2.999, 14.741], [8.947, 8.227, 13.968], [0.279, 5.905, 16.132], [10.235, 8.37, 15.381], [1.304, 1.098, 19.141], [10.433, 7.239, 17.131], [10.382, 3.706, 19.053], [2.083, 5.856, 20.194], [10.03, 2.479, 14.15], [2.456, 8.663, 14.765], [0.592, 0.16, 14.409], [1.108, 2.756, 16.272], [1.178, 9.322, 15.48]]}, "run_times": ["melt and quench of 2 cells with the learned potential PET-MAD, 64 runs (169 atoms): 4,422 to 5,879 s each on 4 vCPUs (AMD EPYC).", "r²SCAN relaxation, 128 runs (169 atoms): 109 to 1,428 s each on 16 vCPUs (AMD EPYC, Intel Xeon).", "HSE06 single point, 4 runs (169 atoms): 686 to 1,022 s each on 16 vCPUs (AMD EPYC)."]}